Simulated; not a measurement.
{"material": "amorphous SiO₂/largely crystalline HfO₂ with an oxide layer of 50% La and 50% Na", "family": "dipole layers between amorphous silica and largely crystalline hafnia", "design": {"dopant": "Na", "codopant": "La", "share": 50}, "added_cations_1e14_per_cm2": {"La": 3.63, "Na": 3.63}, "method": "Learned potentials made this structure. NEP89 quenched the two films, and PET-MAD relaxed them, and then, with every mass set to 25 u, melted the middle of the stack at 5000 K, held it at 3200 K for 4.5 ps, cooled it to 1400 K in 9 ps and then to 100 K, and relaxed it. r²SCAN at 500 eV (PAW, Γ point, dipole correction) then relaxed it for up to 12 steps, towards 0.12 eV/Å. Atoms tagged 0 stayed where the potentials put them, and those tagged 2 moved as one body. The undoped stacks' and crystalline oxides' values were calculated beforehand in the DFT code, with the same PAW files. A threshold shift is the vacuum step of a blank, which is the same stack with a layer of HfO₂, less this stack's.", "check_against_measurements": "This method missed its check: for six elements, differences between mean shifts were 0.32 V off, where 0.25 was allowed and predicting no change gives 0.44. That supports a large change's direction, and not its size. The other quantities are unchecked. No measured shift was compared for Na.", "limits": "There is no silicon channel, gate metal or fixed charge, and the layer was put at the interface by hand. The potentials have no explicit long-range electrostatics. PET-MAD's energies favour large dipoles more than r²SCAN's do, so it probably exaggerates differences between layers. The slab's free faces can set its gap. The melt's height is fixed by an assumed volume for each oxide, which the added thickness mostly repeats.", "note": "This is one small glass. Its step scatters from glass to glass by 0.6 to 1.2 V, depending on the layer, so only the mean of many is a prediction. A state's shares are as the DFT code divides it among the atoms, and another division would give other shares.", "zero_of_the_shifts": "The blank only adds HfO₂ to HfO₂, which should shift nothing, yet its vacuum step lies 0.26 ± 0.05 V from that of the stack with no layer, for an unknown cause. So the zero of these shifts is unsure by about that much, and those from the blank were mostly more negative than the measured ones.", "threshold_shift_of_all_cells_V": {"mean": -1.167, "standard_error": 0.083, "cells": 125, "mean_from_the_stack_with_no_layer": -0.897}, "r2SCAN": {"vacuum_step_hafnia_less_silica_eV": -1.171, "slab_gap_eV": 4.076, "highest_filled_state_shares": {"Si": 0.02, "O": 0.94, "Hf": 0.02, "Na": 0.0, "La": 0.02}, "lowest_empty_state_shares": {"Si": 0.0, "O": 0.41, "Hf": 0.59, "Na": 0.0, "La": 0.0}, "threshold_shift_V": -0.695, "largest_force_left_eV_per_angstrom": 0.089, "dopants": {"La": {"effective_coordination_number": 5.04, "oxygen_bond_angstrom": 2.403, "share_of_its_oxygens_on_Si": 0.6, "share_of_its_oxygens_on_Hf": 0.45}, "Na": {"effective_coordination_number": 4.56, "oxygen_bond_angstrom": 2.479, "share_of_its_oxygens_on_Si": 1.0, "share_of_its_oxygens_on_Hf": 0.11}}, "Si_O_Si_bridges": 39, "oxygens_on_one_Si": 18, "O_O_bonds": 0}, "structure_from_the_learned_potentials": {"cell_angstrom": [10.5, 10.5, 29.0], "elements": "Si O O O O Si O Si O O O O O O O O Si O O O O Si Si O Si Si Si Si O O O O O O O O O Si O O O Si Si O O O Si O Si Si Si Si O O Si O O O O O O O Si Si O O Si Si O Si O O O O O O O Hf O O O O O O Hf Hf Hf Hf Hf Hf Hf O O Hf Hf Hf Hf Hf Hf Hf Hf Hf Hf O O O O O Hf O O O Hf O O Hf O O O O O O O O O O O O O Hf O O Hf O O O O O Hf O O O O O O O O O O Na La La Na O Na Na O O La La", "tags": "0000011001100101111111111000100010000001101111100111010010010100111111102211121211121211122221211111122122122111212211122212221222112222111221121111111111111111", "positions_angstrom": [[9.438, 1.567, 7.399], [3.667, 6.087, 7.559], [10.252, 8.343, 5.779], [7.912, 2.169, 7.552], [0.241, 3.894, 8.681], [3.673, 5.591, 14.244], [7.275, 1.466, 14.925], [0.986, 3.529, 7.307], [6.335, 0.138, 7.314], [6.821, 5.348, 11.321], [5.973, 0.178, 11.549], [3.45, 8.221, 9.082], [4.907, 9.695, 5.422], [0.024, 0.784, 11.365], [9.073, 8.654, 8.278], [1.161, 1.158, 16.809], [1.312, 7.379, 14.173], [5.362, 2.862, 16.174], [9.158, 4.228, 10.773], [3.642, 9.489, 12.062], [2.891, 10.232, 15.16], [6.489, 6.805, 10.691], [8.048, 0.919, 16.26], [2.664, 6.638, 13.506], [10.255, 5.021, 9.821], [6.342, 1.71, 7.669], [2.511, 9.424, 8.492], [1.383, 8.343, 5.982], [5.488, 8.299, 16.196], [2.467, 2.821, 7.43], [5.47, 8.047, 7.362], [5.261, 2.635, 6.853], [8.134, 4.015, 13.259], [9.355, 0.16, 6.619], [1.267, 4.969, 6.633], [10.402, 2.577, 6.543], [9.43, 6.233, 9.019], [3.481, 10.419, 5.834], [10.253, 1.352, 8.793], [1.767, 10.34, 9.582], [5.511, 6.495, 9.412], [2.72, 5.62, 6.312], [5.983, 7.679, 14.776], [5.11, 6.322, 14.456], [5.899, 1.715, 9.242], [5.636, 7.856, 11.559], [0.15, 1.906, 15.677], [7.583, 8.795, 6.034], [6.082, 9.27, 6.499], [5.888, 1.706, 10.873], [5.202, 9.305, 12.183], [9.224, 7.781, 9.583], [2.229, 6.995, 5.549], [10.228, 8.929, 10.265], [9.071, 9.065, 6.69], [2.196, 9.582, 5.264], [4.559, 2.548, 11.293], [1.453, 8.596, 7.588], [3.56, 4.339, 5.646], [7.855, 7.647, 10.421], [3.37, 10.364, 7.474], [0.322, 6.104, 14.536], [4.518, 7.212, 8.371], [3.714, 2.834, 6.333], [4.096, 1.644, 13.674], [7.205, 3.726, 17.898], [3.682, 2.831, 12.684], [7.813, 4.08, 11.692], [7.473, 7.104, 14.93], [0.15, 0.074, 9.972], [7.184, 2.579, 11.35], [3.457, 1.497, 5.403], [0.254, 9.863, 21.71], [3.759, 2.089, 21.918], [4.039, 4.304, 13.322], [2.144, 2.688, 12.289], [0.081, 1.003, 14.38], [7.257, 0.617, 23.299], [9.201, 2.078, 16.464], [7.253, 9.863, 21.712], [0.147, 6.397, 17.474], [9.374, 8.568, 20.086], [0.546, 3.426, 15.243], [5.505, 7.024, 23.73], [7.466, 4.853, 19.505], [3.757, 0.615, 23.297], [5.548, 2.558, 18.159], [0.123, 10.219, 19.691], [5.559, 7.774, 18.169], [2.005, 8.454, 22.194], [9.006, 3.207, 22.214], [9.004, 4.581, 23.683], [2.007, 1.767, 23.734], [0.383, 7.318, 19.305], [5.506, 8.454, 22.194], [2.06, 9.541, 16.734], [1.053, 5.128, 16.167], [2.226, 2.25, 18.23], [7.211, 10.36, 19.521], [3.561, 4.898, 19.684], [3.823, 10.206, 19.561], [7.255, 5.874, 23.309], [3.755, 5.874, 23.308], [5.402, 8.846, 19.991], [9.005, 7.023, 23.729], [5.504, 9.828, 23.661], [7.004, 6.37, 18.252], [2.003, 4.581, 23.683], [5.507, 3.206, 22.215], [3.582, 9.001, 17.962], [8.983, 0.726, 19.531], [1.686, 5.813, 19.709], [0.255, 5.873, 23.307], [4.361, 6.405, 18.902], [3.754, 4.614, 21.729], [0.256, 0.617, 23.297], [8.949, 3.42, 20.1], [1.813, 8.612, 20.131], [0.368, 9.076, 18.0], [0.254, 4.615, 21.728], [5.505, 4.582, 23.683], [7.256, 4.616, 21.728], [3.85, 1.071, 17.788], [0.256, 2.092, 21.919], [9.008, 9.826, 23.662], [2.004, 7.023, 23.728], [2.953, 5.208, 15.646], [3.756, 7.337, 21.912], [0.255, 7.337, 21.911], [9.006, 8.453, 22.194], [1.97, 3.268, 20.1], [1.947, 0.688, 19.516], [2.007, 3.206, 22.214], [9.007, 1.766, 23.736], [7.255, 7.337, 21.911], [7.258, 2.092, 21.92], [1.597, 7.928, 15.701], [0.839, 3.732, 17.799], [0.165, 4.327, 19.62], [5.508, 1.766, 23.736], [2.007, 9.828, 23.663], [8.653, 9.971, 16.038], [5.494, 0.966, 19.69], [3.751, 9.862, 21.709], [0.887, 8.494, 13.149], [7.28, 8.941, 18.222], [6.945, 0.979, 17.522], [0.963, 5.518, 10.695], [3.704, 3.626, 18.151], [0.45, 4.28, 12.829], [7.144, 3.903, 15.359], [1.824, 0.23, 12.995], [2.14, 7.456, 11.329], [5.732, 9.016, 13.764], [8.759, 1.159, 12.948], [1.969, 2.75, 10.089], [5.554, 3.838, 19.972], [9.366, 5.888, 19.658], [5.016, 0.563, 15.399], [8.768, 7.87, 16.676]]}, "structure_after_r2SCAN": {"cell_angstrom": [10.5, 10.5, 29.0], "elements": "Si O O O O Si O Si O O O O O O O O Si O O O O Si Si O Si Si Si Si O O O O O O O O O Si O O O Si Si O O O Si O Si Si Si Si O O Si O O O O O O O Si Si O O Si Si O Si O O O O O O O Hf O O O O O O Hf Hf Hf Hf Hf Hf Hf O O Hf Hf Hf Hf Hf Hf Hf Hf Hf Hf O O O O O Hf O O O Hf O O Hf O O O O O O O O O O O O O Hf O O Hf O O O O O Hf O O O O O O O O O O Na La La Na O Na Na O O La La", "tags": "0000011001100101111111111000100010000001101111100111010010010100111111102211121211121211122221211111122122122111212211122212221222112222111221121111111111111111", "positions_angstrom": [[9.438, 1.567, 7.399], [3.667, 6.087, 7.559], [10.252, 8.343, 5.779], [7.912, 2.169, 7.552], [0.241, 3.894, 8.681], [3.733, 5.844, 14.132], [7.365, 1.738, 14.884], [0.986, 3.529, 7.307], [6.335, 0.138, 7.314], [6.805, 5.469, 11.396], [5.943, 0.326, 11.501], [3.45, 8.221, 9.082], [4.907, 9.695, 5.422], [0.058, 0.849, 11.348], [9.073, 8.654, 8.278], [1.27, 1.558, 16.78], [1.408, 7.654, 14.156], [5.489, 3.222, 16.126], [9.076, 4.23, 10.667], [3.638, 9.647, 12.058], [2.951, 10.576, 15.138], [6.469, 6.899, 10.705], [8.15, 1.25, 16.226], [2.682, 6.861, 13.403], [10.229, 5.021, 9.808], [6.342, 1.71, 7.669], [2.511, 9.424, 8.492], [1.383, 8.343, 5.982], [5.633, 8.591, 16.139], [2.467, 2.821, 7.43], [5.47, 8.047, 7.362], [5.261, 2.635, 6.853], [8.288, 4.173, 13.205], [9.355, 0.16, 6.619], [1.267, 4.969, 6.633], [10.402, 2.577, 6.543], [9.43, 6.233, 9.019], [3.481, 10.419, 5.834], [10.253, 1.352, 8.793], [1.772, 10.338, 9.582], [5.506, 6.52, 9.434], [2.72, 5.62, 6.312], [6.056, 7.926, 14.716], [5.141, 6.612, 14.379], [5.917, 1.778, 9.234], [5.631, 8.015, 11.505], [0.242, 2.27, 15.649], [7.583, 8.795, 6.034], [6.082, 9.27, 6.499], [5.842, 1.846, 10.852], [5.199, 9.463, 12.144], [9.233, 7.786, 9.581], [2.229, 6.995, 5.549], [10.238, 8.944, 10.264], [9.071, 9.065, 6.69], [2.196, 9.582, 5.264], [4.496, 2.711, 11.183], [1.453, 8.596, 7.588], [3.56, 4.339, 5.646], [7.859, 7.684, 10.412], [3.37, 10.364, 7.474], [0.353, 6.446, 14.542], [4.518, 7.212, 8.371], [3.714, 2.834, 6.333], [4.222, 1.953, 13.622], [7.319, 4.138, 17.853], [3.721, 3.094, 12.615], [7.805, 4.19, 11.677], [7.537, 7.314, 14.867], [0.164, 0.094, 9.976], [7.097, 2.722, 11.415], [3.457, 1.497, 5.403], [0.355, 10.354, 21.651], [3.86, 2.58, 21.859], [4.118, 4.594, 13.165], [2.161, 2.939, 12.325], [0.167, 1.353, 14.363], [7.358, 1.108, 23.24], [9.282, 2.43, 16.422], [7.354, 10.354, 21.653], [0.213, 6.764, 17.449], [9.473, 9.049, 20.036], [0.605, 3.802, 15.224], [5.606, 7.515, 23.671], [7.562, 5.284, 19.451], [3.858, 1.106, 23.238], [5.657, 2.98, 18.114], [0.243, 10.665, 19.612], [5.663, 8.2, 18.137], [2.106, 8.945, 22.136], [9.107, 3.698, 22.155], [9.105, 5.072, 23.625], [2.108, 2.258, 23.675], [0.466, 7.757, 19.264], [5.607, 8.945, 22.135], [2.161, 9.81, 16.682], [1.155, 5.496, 16.142], [2.339, 2.664, 18.174], [7.34, 10.797, 19.462], [3.658, 5.324, 19.626], [3.947, 10.661, 19.502], [7.356, 6.364, 23.25], [3.856, 6.365, 23.249], [5.501, 9.298, 19.951], [9.106, 7.514, 23.671], [5.605, 10.319, 23.602], [7.115, 6.794, 18.185], [2.104, 5.072, 23.624], [5.608, 3.697, 22.156], [3.728, 9.432, 17.887], [9.108, 1.178, 19.456], [1.799, 6.271, 19.628], [0.356, 6.364, 23.248], [4.494, 6.845, 18.922], [3.854, 5.105, 21.67], [0.357, 1.108, 23.239], [9.058, 3.884, 20.04], [1.903, 9.077, 20.072], [0.476, 9.461, 17.933], [0.355, 5.106, 21.669], [5.606, 5.073, 23.624], [7.357, 5.107, 21.669], [3.983, 1.505, 17.76], [0.357, 2.583, 21.86], [9.109, 10.317, 23.604], [2.105, 7.514, 23.669], [3.035, 5.431, 15.535], [3.857, 7.828, 21.854], [0.356, 7.828, 21.852], [9.107, 8.944, 22.136], [2.063, 3.728, 20.043], [2.068, 1.138, 19.487], [2.108, 3.697, 22.155], [9.108, 2.257, 23.677], [7.356, 7.828, 21.853], [7.358, 2.582, 21.861], [1.86, 8.131, 15.681], [0.947, 4.137, 17.756], [0.267, 4.791, 19.548], [5.609, 2.257, 23.678], [2.108, 10.32, 23.604], [8.779, 10.307, 16.044], [5.622, 1.412, 19.658], [3.852, 10.353, 21.651], [0.932, 8.798, 13.196], [7.372, 9.348, 18.194], [7.047, 1.358, 17.482], [0.907, 5.524, 10.724], [3.814, 4.058, 18.094], [0.419, 4.484, 12.874], [7.287, 4.225, 15.3], [1.889, 0.498, 12.981], [2.024, 7.606, 11.272], [5.803, 9.234, 13.698], [8.825, 1.344, 12.949], [1.92, 2.91, 10.143], [5.659, 4.279, 19.927], [9.448, 6.352, 19.63], [5.108, 0.909, 15.378], [8.785, 8.176, 16.633]]}, "run_times": ["melt and quench of 2 cells with the learned potential PET-MAD, 64 runs (160 atoms): 2,275 to 6,032 s each on 4 vCPUs (AMD EPYC, Intel Xeon).", "r²SCAN relaxation, 125 runs (160 atoms): 146 to 963 s each on 16 vCPUs (AMD EPYC, Intel Xeon).", "HSE06 single point, 4 runs (160 atoms): 442 to 851 s each on 16 vCPUs (AMD EPYC, Intel Xeon)."]}